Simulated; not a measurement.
{"formula": "CuZrF6", "space_group": "P-1", "property": "surface energy and band edges", "of": {"face": "(1 0 0)", "termination": "half a plane of Cu, with F at 0.63 Å beneath it as cut"}, "method": {"name": "r²SCAN on a slab, with HSE06 for the band edges that are marked so", "program": "dft", "known_error": "Magnets with a gap are untested, and on ten faces of other crystals ionisation energies were on average 0.8 eV too low in r²SCAN and 0.4 eV off in HSE06, and up to 1.7 and 1.1 too low."}, "notes": ["The slab was started in the crystal's magnetic order, and no other was tried at the face.", "The moments are sizes, for each element's outermost atoms, however deep those lie. Each is within a sphere whose radius is about 0.4 of its atom's shortest bond, so a change in that bond at the face changes the value by that alone.", "The cut leaves half of one plane on each side, and a face that ends in a whole plane can have very different values.", "The cut breaks 11.6 Cu–F (1.92 to 2.20 Å) bonds per nm², for the two new faces together.", "The slab's atoms weren't shaken in DFT, so any distortion that orders the orbitals at the face may have been missed. In our tests with a U on six faces whose ions have a choice of orbitals, shaking lowered two surface energies, by 12 and 23%.", "The slab is bare and stoichiometric. A learned potential (PET-OMat) chose its cut and starting positions, from which r²SCAN relaxed it, with its middle held. A reconstruction may have been missed.", "The remaining notes are on the crystal's structure and ground state.", "r²SCAN can choose the wrong magnetic order, or give one to a crystal that really has none."], "caution": "Some of these results are doubtful; see the notes after them.", "values": {"surface_energy_J_per_m2": 0.38, "ionisation_energy_eV": 8.03, "electron_affinity_eV": 6.85, "ionisation_energy_hse06_eV": 10.11, "electron_affinity_hse06_eV": 5.39, "gap_at_face_eV": 1.18, "tensile_surface_stress_averaged_over_directions_N_per_m": -0.1, "outer_atoms_move_out_from_slab_middle_A": {"Cu": -1.5}, "moment_within_spheres_of_topmost_atoms_μB": {"Cu": 0.76}, "their_moment_within_spheres_in_the_crystal_μB": {"Cu": 0.81}}, "structure": {"cell": {"a": 5.218, "b": 5.287, "c": 5.51, "alpha": 62.31, "beta": 89.77, "gamma": 62.03}, "sites": [["Cu", "1a", 0, 0, 0], ["Zr", "1f", 0.5, 0, 0.5], ["F", "2i", 0.1414, 0.1042, 0.2429], ["F", "2i", 0.2386, 0.1133, 0.7523], ["F", "2i", 0.3823, 0.4767, 0.2623]], "relaxed_in": "r²SCAN", "starting_structure": "a calculated one from the Materials Project", "slab": {"atoms": 80, "thickness_A": 22.2, "surface_cell": {"a": 5.29, "b": 9.76, "gamma": 89.0}}}, "ground_state": {"method": "r²SCAN", "program": "dft", "energy_above_hull_meV_per_atom": 44, "magnetic_order": "antiferromagnetic"}, "notes_on_the_results": {"notes": ["Relaxing forms new Cu–F bonds of 1.89 Å in place of severed ones.", "It moves Cu atoms by up to 1.6 Å, so the values are of a face that has rearranged, and may no longer end as it was cut.", "The remaining notes are on the crystal's structure and ground state.", "The crystal's relaxation began in space group R-3 with 8 atoms in the primitive cell, and didn't keep that symmetry.", "Without a U, the gap in r²SCAN of a compound with moments on an open d shell can be several times too narrow."]}, "run_times": {"this_property": ["The learned potential PET-OMat, first guess at the structure, which DFT may not use (16 atoms): 12 s on 4 vCPUs (Intel Xeon).", "The learned potential PET-OMat, screening and relaxations of candidate slabs, 3 runs (at most 96 atoms): from 1.8 min (1 face) to 6.4 min (12 faces) on 16 vCPUs, summing to 12 min.", "r²SCAN relaxation in a fixed cell, 6 runs (spin-polarised, cell with vacuum): from 52 s (48 atoms, 6 k-points, 8 steps) to 2.6 min (80 atoms, 10 k-points, 7 steps) on 16 vCPUs (AMD EPYC), summing to 11 min.", "r²SCAN single point, 12 runs (spin-polarised): from 9 s (16 atoms, 56 k-points) to 2.5 min (80 atoms, 12 k-points, cell with vacuum) on 16 vCPUs (AMD EPYC), summing to 10 min.", "r²SCAN single point with band energies, 3 runs (80 atoms, bands at 22 k-points, spin-polarised, cell with vacuum): from 2.2 min (8 k-points) to 4.8 min (12 k-points) on 16 vCPUs (AMD EPYC), summing to 10 min.", "r²SCAN single point with band energies (16 atoms, 32 k-points, bands at 1 k-point, spin-polarised): 20 s on 4 vCPUs (AMD EPYC).", "HSE06 single point with band energies (16 atoms, 32 k-points, bands at 3 k-points, spin-polarised): 44 s on 16 vCPUs (AMD EPYC).", "HSE06 single point, 3 runs (48 atoms, 6 k-points, spin-polarised, cell with vacuum): 58 to 75 min each on 16 vCPUs (AMD EPYC), summing to 3.2 h.", "Together these used 64 vCPU-hours.", "These runs were for 3 cuts of its faces together."]}}